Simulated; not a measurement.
{"formula": "Rb12O5F2", "space_group": "C2/m", "property": "spin–orbit splittings at the band edges", "method": {"name": "r²SCAN with spin–orbit coupling", "program": "dft", "known_error": "In our tests on 11 semiconductors with no atom heavier than tellurium, r²SCAN's split-off energies were typically 5% under the measured ones (in Carrier and Wei, arXiv:cond-mat/0403409), while its gaps are usually too narrow, and its spin splittings have had only one test against measurement (Sakano et al., arXiv:1205.3005)."}, "notes": ["The bands, and so the gap, were made self-consistent with spin–orbit coupling, with no atom moved.", "The crystal has an inversion, which with time reversal keeps every level twofold, so no band's spins are split.", "Coordinates of k are in the reciprocal axes of the conventional cell.", "The remaining notes are on the crystal's structure and ground state.", "The gap in r²SCAN+rVV10 is typically 20 to 30% too narrow, by our tests."], "values": {"r²SCAN_gap_without_the_coupling_eV": 1.33, "r²SCAN_gap_with_the_coupling_eV": 1.33, "valence_top_at": "near k = (1, 0, −0.08)", "conduction_bottom_at": "Γ", "valence_spin_splitting_meV": 0, "valence_spin_splitting_coefficient_α_eV_Å": 0, "conduction_spin_splitting_meV": 0, "conduction_spin_splitting_coefficient_α_eV_Å": 0}, "structure": {"cell": {"a": 15.714, "b": 7.074, "c": 9.089, "beta": 106.2}, "sites": [["Rb", "4i", 0.0508, 0, 0.2984], ["Rb", "4i", 0.5002, 0, 0.7182], ["Rb", "8j", 0.1555, 0.253, 0.059], ["Rb", "8j", 0.181, 0.2625, 0.6095], ["O", "2a", 0, 0, 0], ["O", "4i", 0.3019, 0, 0.1497], ["O", "4i", 0.3207, 0, 0.6566], ["F", "4h", 0, 0.2318, 0.5]], "relaxed_in": "r²SCAN+rVV10", "starting_structure": "a calculated one from the Alexandria database"}, "ground_state": {"method": "r²SCAN+rVV10", "program": "dft", "energy_above_hull_meV_per_atom": 54, "magnetic_order": "none"}, "notes_on_the_results": {"notes": ["Without the coupling, neither edge is a threefold level that lies clear of the other bands, so no split-off energy is given."]}, "run_times": {"this_property": ["r²SCAN single point (19 atoms, 30 k-points): 21 s on 4 vCPUs (Intel Xeon).", "r²SCAN single point (19 atoms, 96 k-points): 15 s on 16 vCPUs (Intel Xeon).", "r²SCAN single point with band energies (19 atoms, 30 k-points, bands at 66 k-points): 17 s on 16 vCPUs (Intel Xeon).", "r²SCAN single point with band energies (19 atoms, 30 k-points, bands at 10 k-points): 18 s on 4 vCPUs (Intel Xeon).", "r²SCAN+SOC single point with band energies (19 atoms, 30 k-points, with a search for the band edges over many further k-points): 33 s on 16 vCPUs (Intel Xeon).", "Together these used 20 vCPU-minutes."]}}